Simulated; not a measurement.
{"material": "amorphous SiO₂/largely crystalline HfO₂ with an oxide layer of 50% Ga and 50% Li", "family": "dipole layers between amorphous silica and largely crystalline hafnia", "design": {"dopant": "Li", "codopant": "Ga", "share": 50}, "added_cations_1e14_per_cm2": {"Ga": 3.63, "Li": 3.63}, "method": "Learned potentials made this structure. NEP89 quenched the two films, and PET-MAD relaxed them, and then, with every mass set to 25 u, melted the middle of the stack at 5000 K, held it at 3200 K for 4.5 ps, cooled it to 1400 K in 9 ps and then to 100 K, and relaxed it. r²SCAN at 500 eV (PAW, Γ point, dipole correction) then relaxed it for up to 12 steps, towards 0.12 eV/Å. Atoms tagged 0 stayed where the potentials put them, and those tagged 2 moved as one body. The undoped stacks' and crystalline oxides' values were calculated beforehand in the DFT code, with the same PAW files. A threshold shift is the vacuum step of a blank, which is the same stack with a layer of HfO₂, less this stack's.", "check_against_measurements": "This method missed its check: for six elements, differences between mean shifts were 0.32 V off, where 0.25 was allowed and predicting no change gives 0.44. That supports a large change's direction, and not its size. The other quantities are unchecked. No measured shift was compared for Ga. No measured shift was compared for Li.", "limits": "There is no silicon channel, gate metal or fixed charge, and the layer was put at the interface by hand. The potentials have no explicit long-range electrostatics. PET-MAD's energies favour large dipoles more than r²SCAN's do, so it probably exaggerates differences between layers. The slab's free faces can set its gap. The melt's height is fixed by an assumed volume for each oxide, which the added thickness mostly repeats.", "note": "This is one small glass. Its step scatters from glass to glass by 0.6 to 1.2 V, depending on the layer, so only the mean of many is a prediction. A state's shares are as the DFT code divides it among the atoms, and another division would give other shares.", "zero_of_the_shifts": "The blank only adds HfO₂ to HfO₂, which should shift nothing, yet its vacuum step lies 0.26 ± 0.05 V from that of the stack with no layer, for an unknown cause. So the zero of these shifts is unsure by about that much, and those from the blank were mostly more negative than the measured ones.", "threshold_shift_of_all_cells_V": {"mean": -0.603, "standard_error": 0.082, "cells": 127, "mean_from_the_stack_with_no_layer": -0.336}, "r2SCAN": {"vacuum_step_hafnia_less_silica_eV": -1.853, "slab_gap_eV": 3.521, "highest_filled_state_shares": {"O": 0.94, "Si": 0.04, "Hf": 0.0, "Ga": 0.0, "Li": 0.02}, "lowest_empty_state_shares": {"O": 0.4, "Si": 0.0, "Hf": 0.6, "Ga": 0.0, "Li": 0.0}, "threshold_shift_V": 0.26, "largest_force_left_eV_per_angstrom": 0.107, "dopants": {"Ga": {"effective_coordination_number": 4.39, "oxygen_bond_angstrom": 1.87, "share_of_its_oxygens_on_Si": 0.31, "share_of_its_oxygens_on_Hf": 0.69}, "Li": {"effective_coordination_number": 2.67, "oxygen_bond_angstrom": 1.88, "share_of_its_oxygens_on_Si": 0.6, "share_of_its_oxygens_on_Hf": 0.6}}, "Si_O_Si_bridges": 40, "oxygens_on_one_Si": 15, "O_O_bonds": 0}, "structure_from_the_learned_potentials": {"cell_angstrom": [10.5, 10.5, 28.0], "elements": "O O O Si O Si O Si O O O Si Si O Si O Si O O Si O O O Si Si O O O Si Si O Si O Si O Si O Si O Si O O Si O Si O O O O Si O O O O O O O O O O Si O Si O Si O O O O O Si O O O O O Hf O Hf Hf Hf Hf O O O O Hf O O Hf O O Hf O O Hf O O Hf O O O Hf O O O O Hf O Hf Hf O O O Hf O Hf O Hf O Hf O O Hf O O O O O O O O O O Hf Hf O Hf O Hf O O Hf O O Ga Ga Li Ga O O O Ga O Li Li O O O Li", "tags": "0001011001011100000101101101110001101010100110110100101011000011010100011111211122112121222222122211211121212212221112121112222121121121221221121111111111111111", "positions_angstrom": [[5.747, 2.725, 7.612], [1.735, 3.892, 5.643], [0.318, 4.396, 7.79], [6.407, 2.838, 9.086], [6.294, 5.914, 7.472], [6.799, 9.897, 15.045], [1.597, 0.115, 15.501], [0.259, 4.372, 6.163], [9.318, 0.576, 5.382], [8.534, 3.545, 15.149], [5.131, 6.697, 5.376], [9.853, 9.758, 10.761], [0.956, 4.916, 9.233], [3.829, 0.581, 14.069], [8.843, 1.992, 6.042], [10.344, 5.91, 5.759], [7.461, 5.685, 8.574], [9.013, 8.357, 6.022], [1.593, 8.544, 7.746], [7.733, 7.573, 11.04], [6.5, 4.325, 5.421], [5.792, 9.203, 9.51], [5.865, 3.079, 13.368], [5.953, 2.95, 6.023], [1.592, 8.006, 9.265], [6.564, 7.904, 12.096], [3.918, 0.04, 8.609], [10.216, 5.063, 10.284], [10.308, 5.828, 11.754], [4.277, 8.981, 8.923], [9.634, 3.344, 5.552], [9.035, 6.769, 6.224], [1.346, 0.962, 8.414], [3.018, 1.057, 15.339], [3.679, 0.513, 16.73], [6.416, 5.857, 5.843], [0.333, 8.705, 10.021], [2.049, 9.017, 6.263], [6.999, 1.261, 9.401], [10.226, 0.905, 8.445], [7.196, 6.624, 9.871], [4.352, 7.884, 7.715], [3.193, 3.701, 6.371], [1.534, 6.431, 9.057], [6.486, 7.875, 13.727], [0.735, 9.336, 5.406], [3.073, 8.424, 9.908], [6.719, 0.877, 14.416], [9.304, 1.963, 7.611], [6.702, 10.368, 10.207], [8.743, 6.346, 7.796], [9.842, 10.011, 7.718], [10.154, 10.009, 12.274], [4.4, 3.028, 5.458], [9.038, 6.98, 11.738], [3.531, 5.275, 6.852], [5.33, 3.22, 10.187], [3.361, 5.298, 15.116], [7.236, 1.981, 5.707], [2.794, 10.474, 6.371], [9.833, 9.723, 6.118], [7.792, 6.409, 5.268], [0.105, 0.92, 15.416], [0.064, 1.859, 14.1], [3.943, 6.858, 6.479], [9.823, 0.717, 10.005], [7.516, 4.09, 8.891], [7.818, 8.738, 14.289], [2.828, 7.73, 5.665], [3.059, 2.506, 7.494], [2.815, 0.906, 7.723], [8.15, 9.241, 10.479], [5.449, 0.277, 18.686], [3.88, 3.272, 17.48], [0.414, 4.321, 15.891], [2.547, 2.565, 15.299], [0.396, 5.576, 22.301], [7.491, 4.69, 17.767], [9.134, 3.721, 17.168], [0.352, 1.387, 18.73], [2.147, 8.24, 21.197], [7.395, 5.577, 22.301], [0.452, 8.276, 17.082], [9.61, 10.166, 15.516], [7.396, 6.829, 20.718], [7.081, 9.958, 16.643], [9.145, 8.24, 21.2], [5.735, 2.739, 19.077], [7.394, 4.105, 20.914], [5.642, 2.989, 21.203], [0.394, 9.355, 20.914], [9.144, 4.429, 22.729], [7.397, 0.324, 22.307], [7.393, 1.578, 20.726], [9.07, 0.069, 18.502], [0.395, 0.323, 22.308], [5.65, 9.677, 22.729], [2.145, 4.427, 22.731], [2.405, 4.272, 16.419], [1.956, 2.651, 19.071], [7.398, 9.358, 20.91], [5.726, 7.92, 19.082], [7.264, 6.545, 18.554], [7.415, 2.221, 16.983], [5.64, 1.621, 22.68], [6.159, 6.372, 14.114], [2.143, 6.869, 22.669], [0.479, 6.796, 18.596], [5.645, 6.872, 22.671], [3.894, 5.576, 22.299], [4.922, 4.837, 13.987], [3.892, 4.103, 20.911], [9.143, 9.675, 22.732], [9.147, 1.619, 22.68], [2.253, 9.301, 17.246], [9.15, 7.867, 19.039], [4.974, 1.44, 12.706], [2.142, 1.617, 22.682], [8.954, 9.018, 17.18], [5.642, 4.431, 22.725], [3.841, 1.598, 18.573], [5.322, 5.601, 18.232], [5.519, 8.974, 14.493], [2.143, 2.986, 21.206], [0.395, 6.828, 20.716], [3.895, 6.829, 20.716], [2.148, 9.674, 22.727], [2.002, 0.177, 18.611], [9.148, 6.87, 22.673], [9.235, 2.696, 19.02], [2.161, 8.084, 19.084], [0.395, 1.576, 20.724], [2.241, 5.756, 17.932], [3.86, 8.222, 17.09], [9.143, 2.988, 21.205], [3.902, 6.899, 18.58], [3.892, 1.577, 20.724], [5.648, 8.24, 21.197], [9.885, 5.304, 18.157], [3.897, 0.324, 22.307], [3.9, 9.356, 20.913], [10.477, 1.85, 16.765], [7.206, 1.139, 18.599], [0.395, 4.103, 20.914], [2.174, 4.033, 9.814], [3.631, 3.678, 10.872], [10.156, 3.716, 14.29], [5.496, 9.232, 17.609], [5.733, 3.927, 17.545], [1.134, 6.619, 11.997], [7.754, 7.466, 16.933], [9.953, 4.67, 12.825], [6.94, 2.621, 15.075], [3.422, 2.088, 11.765], [2.845, 6.393, 11.948], [9.583, 9.142, 13.769], [6.138, 0.227, 11.64], [4.008, 4.949, 12.194], [5.708, 3.859, 15.69], [0.642, 1.125, 12.441]]}, "structure_after_r2SCAN": {"cell_angstrom": [10.5, 10.5, 28.0], "elements": "O O O Si O Si O Si O O O Si Si O Si O Si O O Si O O O Si Si O O O Si Si O Si O Si O Si O Si O Si O O Si O Si O O O O Si O O O O O O O O O O Si O Si O Si O O O O O Si O O O O O Hf O Hf Hf Hf Hf O O O O Hf O O Hf O O Hf O O Hf O O Hf O O O Hf O O O O Hf O Hf Hf O O O Hf O Hf O Hf O Hf O O Hf O O O O O O O O O O Hf Hf O Hf O Hf O O Hf O O Ga Ga Li Ga O O O Ga O Li Li O O O Li", "tags": "0001011001011100000101101101110001101010100110110100101011000011010100011111211122112121222222122211211121212212221112121112222121121121221221121111111111111111", "positions_angstrom": [[5.747, 2.725, 7.612], [1.735, 3.892, 5.643], [0.318, 4.396, 7.79], [6.391, 2.86, 9.088], [6.294, 5.914, 7.472], [6.533, 9.871, 14.981], [1.25, 0.112, 15.393], [0.259, 4.372, 6.163], [9.318, 0.576, 5.382], [8.195, 3.596, 15.088], [5.131, 6.697, 5.376], [9.794, 9.732, 10.749], [0.907, 4.932, 9.237], [3.542, 0.583, 14.011], [8.843, 1.992, 6.042], [10.344, 5.91, 5.759], [7.461, 5.685, 8.574], [9.013, 8.357, 6.022], [1.593, 8.544, 7.746], [7.653, 7.593, 11.015], [6.5, 4.325, 5.421], [5.781, 9.2, 9.487], [5.596, 3.045, 13.334], [5.953, 2.95, 6.023], [1.574, 8.02, 9.265], [6.452, 7.887, 12.042], [3.918, 0.04, 8.609], [10.141, 5.104, 10.252], [10.182, 5.828, 11.747], [4.263, 8.979, 8.918], [9.634, 3.344, 5.552], [9.035, 6.769, 6.224], [1.346, 0.962, 8.414], [2.678, 1.052, 15.247], [3.306, 0.515, 16.655], [6.416, 5.857, 5.843], [0.306, 8.7, 10.025], [2.049, 9.017, 6.263], [6.976, 1.284, 9.415], [10.226, 0.905, 8.445], [7.149, 6.628, 9.85], [4.352, 7.884, 7.715], [3.193, 3.701, 6.371], [1.517, 6.44, 9.094], [6.27, 7.85, 13.661], [0.735, 9.336, 5.406], [3.056, 8.431, 9.907], [6.475, 0.851, 14.361], [9.304, 1.963, 7.611], [6.649, 10.387, 10.195], [8.743, 6.346, 7.796], [9.842, 10.011, 7.718], [10.008, 9.976, 12.278], [4.4, 3.028, 5.458], [8.954, 7.017, 11.727], [3.531, 5.275, 6.852], [5.292, 3.288, 10.144], [3.081, 5.296, 15.054], [7.236, 1.981, 5.707], [2.794, 10.474, 6.371], [9.833, 9.723, 6.118], [7.792, 6.409, 5.268], [-0.235, 0.926, 15.348], [-0.316, 1.87, 14.04], [3.943, 6.858, 6.479], [9.821, 0.705, 10.008], [7.516, 4.09, 8.891], [7.581, 8.695, 14.292], [2.828, 7.73, 5.665], [3.059, 2.506, 7.494], [2.815, 0.906, 7.723], [8.095, 9.244, 10.461], [5.092, 0.263, 18.601], [3.506, 3.259, 17.418], [0.083, 4.329, 15.842], [2.198, 2.56, 15.201], [0.021, 5.517, 22.227], [7.129, 4.656, 17.734], [8.78, 3.706, 17.116], [-0.016, 1.337, 18.662], [1.772, 8.181, 21.122], [7.02, 5.518, 22.227], [0.088, 8.223, 16.989], [9.272, 10.174, 15.478], [7.022, 6.77, 20.643], [6.736, 9.922, 16.588], [8.77, 8.181, 21.125], [5.375, 2.708, 18.998], [7.019, 4.046, 20.839], [5.268, 2.93, 21.129], [0.02, 9.296, 20.839], [8.769, 4.37, 22.654], [7.022, 0.265, 22.233], [7.018, 1.519, 20.651], [8.725, 0.023, 18.43], [0.021, 0.264, 22.233], [5.275, 9.618, 22.654], [1.77, 4.368, 22.657], [2.077, 4.272, 16.322], [1.588, 2.6, 19.01], [7.023, 9.299, 20.836], [5.352, 7.898, 19.006], [6.892, 6.521, 18.477], [7.112, 2.184, 16.901], [5.265, 1.562, 22.605], [5.9, 6.364, 14.061], [1.769, 6.81, 22.595], [0.126, 6.757, 18.517], [5.27, 6.813, 22.597], [3.519, 5.517, 22.225], [4.665, 4.823, 13.959], [3.517, 4.044, 20.837], [8.768, 9.616, 22.657], [8.772, 1.56, 22.605], [1.875, 9.266, 17.138], [8.783, 7.826, 18.962], [4.802, 1.356, 12.688], [1.768, 1.558, 22.608], [8.61, 8.972, 17.109], [5.268, 4.372, 22.651], [3.472, 1.572, 18.488], [4.946, 5.585, 18.147], [5.274, 8.978, 14.344], [1.768, 2.927, 21.132], [0.02, 6.769, 20.642], [3.521, 6.77, 20.642], [1.773, 9.615, 22.652], [1.614, 0.128, 18.51], [8.773, 6.811, 22.599], [8.858, 2.644, 18.954], [1.794, 8.057, 19.005], [0.02, 1.517, 20.65], [1.888, 5.739, 17.845], [3.492, 8.219, 17.007], [8.768, 2.929, 21.131], [3.536, 6.887, 18.499], [3.517, 1.518, 20.65], [5.273, 8.181, 21.123], [9.546, 5.251, 18.128], [3.523, 0.265, 22.232], [3.525, 9.297, 20.838], [10.148, 1.848, 16.701], [6.86, 1.108, 18.518], [0.02, 4.044, 20.84], [2.096, 4.023, 9.813], [3.582, 3.648, 10.818], [9.828, 3.734, 14.249], [5.122, 9.217, 17.537], [5.362, 3.905, 17.494], [1.013, 6.577, 12.072], [7.402, 7.422, 16.858], [9.714, 4.654, 12.755], [6.638, 2.607, 15.028], [3.36, 2.021, 11.62], [2.717, 6.372, 11.836], [9.364, 9.114, 13.751], [6.048, 0.216, 11.616], [3.84, 4.926, 12.144], [5.382, 3.822, 15.651], [0.235, 1.216, 12.364]]}, "run_times": ["melt and quench of 2 cells with the learned potential PET-MAD, 64 runs (160 atoms): 3,092 to 6,317 s each on 4 vCPUs (AMD EPYC, Intel Xeon).", "r²SCAN relaxation, 128 runs (160 atoms): 94 to 675 s each on 16 vCPUs (AMD EPYC, Intel Xeon).", "HSE06 single point, 4 runs (160 atoms): 408 to 799 s each on 16 vCPUs (AMD EPYC, Intel Xeon)."]}